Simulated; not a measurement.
{"step": "Ru(hfac)2(CO)2* → Ru(CF3C(O)CC(CF3)O)(hfac)(CO)2* + H*", "covered_by": "B*, 38 in the cell, or 23.9 a nm²", "abbreviations": {"hfac": "hexafluoroacetylacetonate, C5HO2F6"}, "face": "Ru(0001)", "about": "Part of a network of reactions for the thermal atomic layer deposition of Ru on itself. The slab was cut from the crystal at rev-vdW-DF2's lattice (a = 2.711, c = 4.276 Å), and is 6.4 Å thick, with its lowest 50% of atoms held. In rev-vdW-DF2's tests of this slab with Cl, CO and an adatom, a finer k-mesh than the energies' moved an energy of adsorption by up to 0.01 eV (0.5%), a wider cell (where the site was the same) by 0.01 eV (0.6%), and more held layers by 0.07 eV (3.3%), where the percentages are of those energies' mean size.", "method": "Plane-wave PAW DFT in our DFT code. rev-vdW-DF2 made the structures and vibrations, from starts that learned potentials proposed, and r²SCAN+rVV10, optB88-vdW and RPBE are single points on those structures. optB88-vdW is close kin to rev-vdW-DF2, so their agreement shows little. RPBE has no dispersion, so it binds large fragments too weakly, to the slab and to each other. A star marks what is adsorbed. Energies are electronic, with no zero-point energy unless they say so. PET-MAD ran with D3 dispersion. The slab is Ru100, with its lowest 50 atoms held, in a cell of 1.59 nm² by 30 Å, with a dipole correction. Its k-mesh is 2×2 shifted for structures and 3×3 shifted for energies, which are extrapolated from a Gaussian smearing of 0.2 eV. Each energy had a search for lower electronic states. rev-vdW-DF2's also tested for a magnet, and the other methods have spin only where it found one. In a bond or a structure the slab's atoms are marked (s) and the layer's (l), and z is from the slab's highest atom under the layer alone. Atoms count as bonded within 1.22 times the sum of their covalent radii plus 0.1 Å, and hollows of different stacking aren't told apart. Wavenumbers are with the slab held still, so by the reduced mass the stretch of a bond to one of its atoms is too low, by up to about half where that atom is much the lighter. The layer is held still too, so the stretch of a heavy atom's bond to one of its light atoms can be several times too low. The layer serves as the surface. Its atoms stay near their places in the lowest arrangement found in which all touch the slab, and none of the slab's moves by over about 1.8 Å. Each energy is taken against that layer alone. Whatever the equation names is added to the whole layer. Whether such a layer would form, or last at a process's temperature, isn't tested here. Each reactant and product is at its lowest found, in a cell of its own with the whole layer. But Ru(hfac)2(CO)2* was sought by landing the free molecule, so a lower form may lie behind a barrier. A path may pass through such a form, and the values still count from the given one.", "the_layer_alone_in_rev-vdW-DF2": {"copies_by_their_bonds": {"B to 2 Ru": 17, "B to 3 Ru": 17, "B to 1 Ru": 4}, "contacts_of_bonding_length_between_copies": {"B–B": 65}}, "search": "The learned potential PET-MAD began 18 scans and 40 guesses with the bonds half made, and refined the lowest. DFT tried 2 of its lowest paths, and a lower one may exist. Moves between sites are taken to be faster than the step.", "known_errors": ["Against 15 barriers of small molecules on Ru, Rh, Ir and NiAl, derived from measurements (three are those of functionals that match molecular beams, one of them RPBE), the mean absolute error was 0.41 eV (46% of the mean size) in rev-vdW-DF2, 0.50 (55%) in r²SCAN+rVV10, 0.35 (39%) in optB88-vdW and 0.16 (18%) in RPBE. On average rev-vdW-DF2 put the 7 from the gas 0.56 eV (77%) too low, the 5 splittings on the surface 0.29 eV (31%) too low and the 3 recombinations 0.28 eV (22%) too high. In rev-vdW-DF2, 29 differences between them of over 0.2 eV (0.87 on average) were 58% off, and 86% had the right sign. So rev-vdW-DF2 missed our pass mark (0.2 eV and 25%, with differences under 50% off and 85% right in sign). RPBE met it. Trends between faces are barely tested. No measured case had a halogen, a precursor or a large ligand, or was on Mo or a silicide.", "In all 26 whole reactions that were checked against tabulated enthalpies (of metal halides, carbonyls and RuO₄), all four methods put the way from the gaseous precursor to the film too far uphill, by a mean 1.6 to 1.9 eV a molecule (47% to 57% of the mean size). Their spread doesn't show this error, and how it's shared among the steps is unknown.", "That check is of clean faces. Among spectators only two values were checked, water's binding among O on Ru and CO's barrier to burning among O on Rh (with 0.44 of a layer, against the measured 0.5), and the mean absolute error was 0.18 eV (20% of the mean size) in rev-vdW-DF2, 0.33 (37%) in r²SCAN+rVV10, 0.18 (21%) in optB88-vdW and 0.27 (30%) in RPBE. These are too few for a pass.", "A lower arrangement may exist. A fragment that is no step's reactant has seldom had such a start.", "Of 161 random states and tops on covered faces, a search twice as long from another seed found one lower by over 0.1 eV for 29 (18%), by 1.12 eV at most, and only a higher one for 25. It found one for 1 of the 2 that had none.", "In 14 random cases with no spin in the narrower cells, VASP's r²SCAN+rVV10 gave the saddles' heights over their two ends within 0.008 eV of this program's on average (1.0% of their mean size), and 0.04 eV at worst."], "outcome": "The top is a saddle that was converged on DFT's forces, with a negative curvature along its mode. DFT relaxations from its two sides gave the structures before and after it. Those could stop at 0.05 eV/Å, so either may be a shelf and no true minimum.", "top_above_the_reactants_eV": {"covered": {"rev-vdW-DF2": 1.35, "r²SCAN+rVV10": 1.37, "optB88-vdW": 1.39, "RPBE": 1.73, "range": "0.38 eV, 26% of their mean size (0.04 eV without RPBE)"}, "clean": {"rev-vdW-DF2": 1.19, "r²SCAN+rVV10": 1.27, "optB88-vdW": 1.27, "RPBE": 1.25}}, "top_above_the_free_molecule_eV": {"covered": {"rev-vdW-DF2": 0.16, "r²SCAN+rVV10": 0.01, "optB88-vdW": 0.01, "RPBE": 2.33, "range": "2.32 eV, 370% of their mean size (0.15 eV without RPBE)", "signs": "too near zero to tell"}, "clean": {"rev-vdW-DF2": -2.16, "r²SCAN+rVV10": -3.19, "optB88-vdW": -2.21, "RPBE": 2.28}}, "rise_of_the_top_from_the_clean_face_eV": {"rev-vdW-DF2": 2.31, "r²SCAN+rVV10": 3.2, "optB88-vdW": 2.23, "RPBE": 0.04, "range": "3.16 eV, 162% of their mean size (0.97 eV without RPBE)", "signs": "agree"}, "rates": {"about": "By transition-state theory, at kT/h over the highest in free energy of the top and the two sides, with no tunnelling, diffusion or count of equivalent paths. Where two fragments meet, a constant is per site, and is to be multiplied by both coverages. The adsorbate's atoms vibrate harmonically on a rigid slab, with imaginary modes and those under 50 cm⁻¹ raised to that, which understates the entropy of what is loosely bound. They leave out the layer's own vibrations and the entropy of its arrangements. The products apart have no energy here, so no rise to them is counted.", "°C": [200, 300, 400], "forward": {"rev-vdW-DF2_zero_point_change_to_the_top_eV": -0.18, "rev-vdW-DF2_prefactor_over_the_top_at_300_°C_per_s": "5.8e+12", "log10_rate_constant_per_s": {"rev-vdW-DF2": [0.2, 2.5, 4.1], "r²SCAN+rVV10": [0.0, 2.3, 3.9], "optB88-vdW": [-0.1, 2.2, 3.8], "RPBE": [-3.9, -0.9, 1.2], "range": [4.1, 3.4, 2.9], "range_without_RPBE": [0.3, 0.3, 0.3]}}, "from_the_gas": {"about": "Of an ideal gas that is trapped at every collision, and then either leaves or takes this step, on 15 sites a nm².", "collisions_per_site_and_s_at_10_Pa": [3400.0, 3100.0, 2800.0], "log10_chance_per_collision": {"rev-vdW-DF2": [-7.6, -7.5, -7.3], "r²SCAN+rVV10": [-6.1, -6.2, -6.2], "optB88-vdW": [-6.1, -6.2, -6.2], "RPBE": [-30.7, -26.5, -23.5], "range": [24.6, 20.3, 17.3], "range_without_RPBE": [1.5, 1.3, 1.1]}}}, "in_rev-vdW-DF2": {"apart": {"Ru(hfac)2(CO)2*": "C to 1 B; O to 1 B"}, "along_the_path": {"before": {"eV_against_the_top_on_the_structures_mesh": -1.04, "parting_C22–H23_Å": 1.11, "bonded": "C to 1 B; O to 1 B"}, "top": {"eV_against_the_top_on_the_structures_mesh": 0.0, "parting_C22–H23_Å": 1.45, "bonded": "C to 1 B; H to 1 B; O to 1 B"}, "after": {"eV_against_the_top_on_the_structures_mesh": -0.89, "parting_C22–H23_Å": 2.6, "bonded": "C to 1 B; H to 1 B; O to 1 B"}}, "at_the_top": {"bonds_to_the_slab_Å": {"C22–B(l)": [1.64], "H23–B(l)": [1.38], "O25–B(l)": [1.39]}, "own_bonds_Å": {"Ru1–C2": 1.86, "C2–O3": 1.16, "Ru1–C4": 1.93, "C4–O5": 1.15, "Ru1–O6": 2.06, "O6–C7": 1.27, "C7–C8": 1.4, "C8–C10": 1.4, "Ru1–O11": 2.09, "C10–O11": 1.27, "C10–C12": 1.54, "C12–F13": 1.35, "C12–F14": 1.35, "C12–F15": 1.35, "C7–C16": 1.54, "C16–F17": 1.34, "C16–F18": 1.35, "C16–F19": 1.36, "Ru1–O20": 2.07, "O20–C21": 1.28, "C21–C22": 1.43, "Ru1–C24": 2.22, "C22–C24": 1.5, "C24–O25": 1.39, "C24–C26": 1.54, "C26–F27": 1.34, "C26–F28": 1.35, "C26–F29": 1.38, "C21–C30": 1.53, "C30–F31": 1.34, "C30–F32": 1.36, "C30–F33": 1.36}, "bader_charge_e": -1.61, "bader_charges_e": {"Ru1": 1.23, "C2": 0.95, "O3": -1.11, "C4": 0.99, "O5": -1.09, "O6": -1.05, "C7": 0.8, "C8": -0.02, "C10": 0.82, "O11": -1.08, "C12": 1.77, "F13": -0.61, "F14": -0.62, "F15": -0.63, "C16": 1.76, "F17": -0.63, "F18": -0.62, "F19": -0.63, "O20": -1.0, "C21": 0.79, "C22": -0.51, "C24": 0.4, "O25": -1.29, "C26": 1.72, "F27": -0.63, "F28": -0.63, "F29": -0.63, "C30": 1.77, "F31": -0.61, "F32": -0.62, "F33": -0.64}, "work_function_eV": {"the_layer_alone": 5.3, "with_it": 5.74}, "wavenumbers_cm-1": "1127i 17 20 23 26 33 36 40 45 53 57 59 68 76 87 99 102 104 108 112 118 149 155 172 185 196 217 222 237 249 255 267 281 284 293 299 326 344 387 394 410 412 458 468 480 493 498 501 508 510 515 521 527 544 570 580 585 588 594 658 662 673 699 701 719 721 746 762 793 797 808 875 902 932 985 1040 1054 1068 1080 1098 1105 1125 1128 1135 1139 1146 1159 1172 1211 1284 1335 1404 1468 1529 1581 1697 1972 2037 3154", "structure_Å": "Ru1 0.00 0.00 5.75; C2 -1.08 -1.05 4.65; O3 -1.72 -1.83 4.10; C4 -1.17 -0.42 7.23; O5 -1.83 -0.70 8.12; O6 -0.98 1.76 5.33; C7 -0.70 2.87 5.88; C8 0.19 3.15 6.92; H9 0.24 4.17 7.29; C10 1.06 2.20 7.47; O11 1.21 0.98 7.15; C12 2.00 2.63 8.62; F13 1.61 2.02 9.76; F14 3.27 2.27 8.36; F15 1.97 3.96 8.83; C16 -1.46 4.05 5.23; F17 -2.72 3.71 4.92; F18 -1.50 5.14 6.02; F19 -0.83 4.41 4.07; O20 1.21 -1.67 5.88; C21 1.84 -1.92 4.79; C22 1.78 -1.02 3.68; H23 2.93 -1.15 2.82; C24 1.53 0.37 4.18; O25 1.04 1.37 3.34; C26 2.86 0.94 4.71; F27 3.40 0.21 5.71; F28 2.77 2.22 5.11; F29 3.80 0.93 3.69; C30 2.61 -3.24 4.86; F31 3.00 -3.50 6.12; F32 1.83 -4.27 4.44; F33 3.72 -3.21 4.09; B(l) 1.79 -1.45 2.10; B(l) 0.40 1.23 2.12"}}, "notes": ["Ru(hfac)2(CO)2* is taken as it lands from the gas, with no full bond from its Ru to the slab. A form with one may be much lower, and may be the one in which it lands on another face.", "In RPBE the reactant lies above the free molecule at this structure, so barriers and rates from that state mean little there."], "run_times": ["a search for a fragment's layers with the learned potential PET-MAD (138 atoms): 4,874 s on 16 vCPUs (Intel Xeon).", "anneals by molecular dynamics, and relaxations with a learned potential, and not DFT (138 atoms): 39 s on one shared H100.", "relaxations with a learned potential, and not DFT (138 atoms): 2 s on one shared H100.", "rev-vdW-DF2 relaxation of a slab in our DFT code, 5 runs (138 atoms): 167 to 483 s each on 16 vCPUs (AMD EPYC, Intel Xeon).", "rev-vdW-DF2 single point on a slab in our DFT code, with a search for lower electronic states, 2 runs (138 atoms): 164 to 929 s each on 16 vCPUs (AMD EPYC, Intel Xeon).", "a search for a fragment's poses with the learned potential PET-MAD (171 atoms): 2,266 s on 16 vCPUs (Intel Xeon).", "a search for a step's saddles with the learned potential PET-MAD (171 atoms): 2,483 s on 16 vCPUs (Intel Xeon).", "rev-vdW-DF2 search for a saddle and its ends in our DFT code, with the learned potential PET-MAD choosing the steps (171 atoms): 2,838 s on 16 vCPUs (AMD EPYC).", "a run of our DFT code that needed more memory, 2 runs (138 to 171 atoms): 335 to 743 s each on 16 vCPUs (Intel Xeon).", "rev-vdW-DF2 single point on a slab in our DFT code, with a search for lower electronic states, 2 runs (138 to 171 atoms): 599 to 705 s each on 32 vCPUs (AMD EPYC, Intel Xeon).", "r²SCAN+rVV10 single point on a slab in our DFT code, with a search for lower electronic states, 2 runs (138 to 171 atoms): 970 to 1,016 s each on 16 vCPUs (Intel Xeon).", "optB88-vdW single point on a slab in our DFT code, with a search for lower electronic states, 2 runs (138 to 171 atoms): 218 to 251 s each on 16 vCPUs (AMD EPYC, Intel Xeon).", "RPBE single point on a slab in our DFT code, with a search for lower electronic states, 2 runs (138 to 171 atoms): 103 to 321 s each on 16 vCPUs (AMD EPYC, Intel Xeon).", "rev-vdW-DF2 force constants of an adsorbate by finite differences in our DFT code, 6 runs (171 atoms): 1,912 to 6,897 s each on 16 vCPUs (AMD EPYC, Intel Xeon)."]}